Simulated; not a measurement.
{"series": "Ions by the loss of I from fluoroalkyl iodides, in the gas", "what_changes": "the fluoroalkyl group", "about": "These values are gathered from the members' own records, and the series may have further members that aren't given here. A pair of members is compared in the methods that have both. The methods disagree on it if two put it in opposite orders, each by more than any stated margin, and it's otherwise too close to tell if one is within that margin. Signs are counted likewise. A percentage is null where the mean size is within the margin. Agreement between methods doesn't show that they're right.", "quantities": [{"quantity": "the threshold at 0 K of dissociative attachment, with the electron on what is lost, in eV", "methods_and_checks": ["A threshold is the least energy that an electron has to bring for the parts at rest, with no barrier or resonance calculated, and a negative one means that the step gives out energy. Single points in PySCF, in a triple-zeta basis with diffuse functions (quadruple zeta for CCSD(T)), on ωB97X-D3(BJ) structures, with a shared spin–orbit shift and, unless the value is vertical, zero-point energy. A member may never have been made. Each ion has the lowest form that any start reached. Other isomers weren't searched for, and may lie lower. Thresholds of attachment aren't checked against measurements."], "members": [{"member": "e⁻ + CF3I → CF3 + I⁻", "ωB97M-V": -0.66, "PBE0-D3(BJ)": -0.75, "r²SCAN-D4": -0.82, "B2GP-PLYP-D3(BJ)": -0.75, "CCSD(T)": -0.7}, {"member": "e⁻ + CF3CH2I → CF3CH2 + I⁻", "ωB97M-V": -0.66, "PBE0-D3(BJ)": -0.68, "r²SCAN-D4": -0.86, "B2GP-PLYP-D3(BJ)": -0.67, "CCSD(T)": -0.65}, {"member": "e⁻ + C2F5I → C2F5 + I⁻", "ωB97M-V": -0.74, "PBE0-D3(BJ)": -0.83, "r²SCAN-D4": -0.89, "B2GP-PLYP-D3(BJ)": -0.78, "CCSD(T)": -0.73}, {"member": "e⁻ + n-C3F7I → n-C3F7 + I⁻", "ωB97M-V": -0.78, "PBE0-D3(BJ)": -0.87, "r²SCAN-D4": -0.93, "B2GP-PLYP-D3(BJ)": -0.81}, {"member": "e⁻ + i-C3F7I → i-C3F7 + I⁻", "ωB97M-V": -0.84, "PBE0-D3(BJ)": -0.95, "r²SCAN-D4": -1.02, "B2GP-PLYP-D3(BJ)": -0.84}], "agreement": {"margin": 0.05, "all methods": {"on_each_member's_sign": {"agree": 5, "disagree": 0}, "on_each_pair's_order": {"agree": 5, "disagree": 0, "too_close_to_tell": 5}}, "PBE0-D3(BJ) against ωB97M-V": {"on_each_member's_sign": {"agree": 5, "disagree": 0}, "on_each_pair's_order": {"agree": 8, "disagree": 0, "too_close_to_tell": 2}, "mean_difference": -0.08, "mean_absolute_difference_as_percent_of_the_mean_size": 10.9, "mean_absolute_difference_in_changes_between_members_as_percent_of_their_mean_size": 37.5}, "r²SCAN-D4 against ωB97M-V": {"on_each_member's_sign": {"agree": 5, "disagree": 0}, "on_each_pair's_order": {"agree": 7, "disagree": 0, "too_close_to_tell": 3}, "mean_difference": -0.168, "mean_absolute_difference_as_percent_of_the_mean_size": 22.8, "mean_absolute_difference_in_changes_between_members_as_percent_of_their_mean_size": 27.1}, "B2GP-PLYP-D3(BJ) against ωB97M-V": {"on_each_member's_sign": {"agree": 5, "disagree": 0}, "on_each_pair's_order": {"agree": 6, "disagree": 0, "too_close_to_tell": 4}, "mean_difference": -0.034, "mean_absolute_difference_as_percent_of_the_mean_size": 4.6, "mean_absolute_difference_in_changes_between_members_as_percent_of_their_mean_size": 43.8}, "CCSD(T) against ωB97M-V": {"on_each_member's_sign": {"agree": 3, "disagree": 0}, "on_each_pair's_order": {"agree": 1, "disagree": 0, "too_close_to_tell": 2}, "mean_difference": -0.00667, "mean_absolute_difference_as_percent_of_the_mean_size": 2.9, "mean_absolute_difference_in_changes_between_members_as_percent_of_their_mean_size": 62.5}}}, {"quantity": "the threshold at 0 K of dissociative ionisation, in eV", "methods_and_checks": ["A threshold is the least energy that an electron has to bring for the parts at rest, with no barrier or resonance calculated, and a negative one means that the step gives out energy. Single points in PySCF, in a triple-zeta basis with diffuse functions (quadruple zeta for CCSD(T)), on ωB97X-D3(BJ) structures, with a shared spin–orbit shift and, unless the value is vertical, zero-point energy. A member may never have been made. Each ion has the lowest form that any start reached. Other isomers weren't searched for, and may lie lower. The check that follows covers only the members that are marked as within it. On 16 measured thresholds of dissociative ionisation (of halomethanes, three hydrides and three carbonyls), ωB97M-V is off by a mean of 0.25 eV (2.1%), which passes the limit of 3% that was set beforehand, as do its trends."], "members": [{"member": "e⁻ + CF3I → CF3⁺ + I + 2 e⁻", "note": "It's within the check.", "ωB97M-V": 11.18, "PBE0-D3(BJ)": 11.3, "r²SCAN-D4": 11.3, "B2GP-PLYP-D3(BJ)": 11.24, "CCSD(T)": 11.28}, {"member": "e⁻ + CF3CH2I → CF3CH2⁺ (rearranged) + I + 2 e⁻", "note": "CF3CH2⁺ has 1 stretched or broken C–F bond (2.32 Å) and 1 new C–F contact at a bonding distance (1.34 Å). So this value isn't comparable with an intact ion's.", "ωB97M-V": 11.14, "PBE0-D3(BJ)": 11.23, "r²SCAN-D4": 11.19, "B2GP-PLYP-D3(BJ)": 11.23, "CCSD(T)": 11.32}, {"member": "e⁻ + C2F5I → C2F5⁺ + I + 2 e⁻", "note": "It's within the check.", "ωB97M-V": 11.33, "PBE0-D3(BJ)": 11.43, "r²SCAN-D4": 11.42, "B2GP-PLYP-D3(BJ)": 11.42, "CCSD(T)": 11.47}, {"member": "e⁻ + n-C3F7I → n-C3F7⁺ + I + 2 e⁻", "note": "It's within the check.", "ωB97M-V": 11.19, "PBE0-D3(BJ)": 11.28, "r²SCAN-D4": 11.26, "B2GP-PLYP-D3(BJ)": 11.29}, {"member": "e⁻ + i-C3F7I → i-C3F7⁺ + I + 2 e⁻", "note": "It's within the check.", "ωB97M-V": 12.01, "PBE0-D3(BJ)": 12.06, "r²SCAN-D4": 12.01, "B2GP-PLYP-D3(BJ)": 12.12}], "agreement": {"margin": 0.05, "all methods": {"on_each_member's_sign": {"agree": 5, "disagree": 0}, "on_each_pair's_order": {"agree": 7, "disagree": 0, "too_close_to_tell": 3}}, "PBE0-D3(BJ) against ωB97M-V": {"on_each_member's_sign": {"agree": 5, "disagree": 0}, "on_each_pair's_order": {"agree": 7, "disagree": 0, "too_close_to_tell": 3}, "mean_difference": 0.09, "mean_absolute_difference_as_percent_of_the_mean_size": 0.8, "mean_absolute_difference_in_changes_between_members_as_percent_of_their_mean_size": 7.9}, "r²SCAN-D4 against ωB97M-V": {"on_each_member's_sign": {"agree": 5, "disagree": 0}, "on_each_pair's_order": {"agree": 7, "disagree": 0, "too_close_to_tell": 3}, "mean_difference": 0.066, "mean_absolute_difference_as_percent_of_the_mean_size": 0.6, "mean_absolute_difference_in_changes_between_members_as_percent_of_their_mean_size": 14.8}, "B2GP-PLYP-D3(BJ) against ωB97M-V": {"on_each_member's_sign": {"agree": 5, "disagree": 0}, "on_each_pair's_order": {"agree": 7, "disagree": 0, "too_close_to_tell": 3}, "mean_difference": 0.09, "mean_absolute_difference_as_percent_of_the_mean_size": 0.8, "mean_absolute_difference_in_changes_between_members_as_percent_of_their_mean_size": 5.8}, "CCSD(T) against ωB97M-V": {"on_each_member's_sign": {"agree": 3, "disagree": 0}, "on_each_pair's_order": {"agree": 2, "disagree": 0, "too_close_to_tell": 1}, "mean_difference": 0.14, "mean_absolute_difference_as_percent_of_the_mean_size": 1.2, "mean_absolute_difference_in_changes_between_members_as_percent_of_their_mean_size": 42.1}}}, {"quantity": "the threshold at 0 K of dissociative attachment, with the electron on what remains, in eV", "methods_and_checks": ["A threshold is the least energy that an electron has to bring for the parts at rest, with no barrier or resonance calculated, and a negative one means that the step gives out energy. Single points in PySCF, in a triple-zeta basis with diffuse functions (quadruple zeta for CCSD(T)), on ωB97X-D3(BJ) structures, with a shared spin–orbit shift and, unless the value is vertical, zero-point energy. A member may never have been made. Each ion has the lowest form that any start reached. Other isomers weren't searched for, and may lie lower. Thresholds of attachment aren't checked against measurements."], "members": [{"member": "e⁻ + CF3I → CF3⁻ + I", "ωB97M-V": 0.43, "PBE0-D3(BJ)": 0.72, "r²SCAN-D4": 0.68, "B2GP-PLYP-D3(BJ)": 0.51, "CCSD(T)": 0.48}, {"member": "e⁻ + CF3CH2I → CF3CH2⁻ + I", "ωB97M-V": 0.78, "PBE0-D3(BJ)": 0.97, "r²SCAN-D4": 0.84, "B2GP-PLYP-D3(BJ)": 0.86, "CCSD(T)": 0.87}, {"member": "e⁻ + C2F5I → C2F5⁻ + I", "ωB97M-V": 0.25, "PBE0-D3(BJ)": 0.51, "r²SCAN-D4": 0.48, "B2GP-PLYP-D3(BJ)": 0.34, "CCSD(T)": 0.3}, {"member": "e⁻ + n-C3F7I → n-C3F7⁻ + I", "ωB97M-V": 0.11, "PBE0-D3(BJ)": 0.37, "r²SCAN-D4": 0.34, "B2GP-PLYP-D3(BJ)": 0.2}, {"member": "e⁻ + i-C3F7I → i-C3F7⁻ + I", "ωB97M-V": -0.5, "PBE0-D3(BJ)": -0.32, "r²SCAN-D4": -0.37, "B2GP-PLYP-D3(BJ)": -0.42}], "agreement": {"margin": 0.05, "all methods": {"on_each_member's_sign": {"agree": 5, "disagree": 0}, "on_each_pair's_order": {"agree": 10, "disagree": 0}}, "PBE0-D3(BJ) against ωB97M-V": {"on_each_member's_sign": {"agree": 5, "disagree": 0}, "on_each_pair's_order": {"agree": 10, "disagree": 0}, "mean_difference": 0.236, "mean_absolute_difference_as_percent_of_the_mean_size": 57.0, "mean_absolute_difference_in_changes_between_members_as_percent_of_their_mean_size": 10.1}, "r²SCAN-D4 against ωB97M-V": {"on_each_member's_sign": {"agree": 5, "disagree": 0}, "on_each_pair's_order": {"agree": 10, "disagree": 0}, "mean_difference": 0.18, "mean_absolute_difference_as_percent_of_the_mean_size": 43.5, "mean_absolute_difference_in_changes_between_members_as_percent_of_their_mean_size": 16.7}, "B2GP-PLYP-D3(BJ) against ωB97M-V": {"on_each_member's_sign": {"agree": 5, "disagree": 0}, "on_each_pair's_order": {"agree": 10, "disagree": 0}, "mean_difference": 0.084, "mean_absolute_difference_as_percent_of_the_mean_size": 20.3, "mean_absolute_difference_in_changes_between_members_as_percent_of_their_mean_size": 1.0}, "CCSD(T) against ωB97M-V": {"on_each_member's_sign": {"agree": 3, "disagree": 0}, "on_each_pair's_order": {"agree": 3, "disagree": 0}, "mean_difference": 0.0633, "mean_absolute_difference_as_percent_of_the_mean_size": 13.0, "mean_absolute_difference_in_changes_between_members_as_percent_of_their_mean_size": 7.5}}}]}